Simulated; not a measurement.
{"formula": "BaI3", "space_group": "P-1", "property": "Bader charges", "method": {"name": "r²SCAN+rVV10, with Bader's analysis of the density", "program": "our DFT code", "known_error": "In our tests on over 100 crystals, our DFT code's and VASP's mean charges of an element differed by 0.01 e in the median, and by about 0.3 e at most, in perchlorates, where our DFT code's match a calculation with all the electrons."}, "notes": ["Sites are numbered by element in the order of the structure's list, and are given only where an element's atoms differ by 0.05 e or more.", "A Bader charge is not an oxidation state: in a salt it's usually smaller, and in an alloy it also counts how the atoms share the space.", "Our own script averages the atoms' charges, and gives any maximum of the density on a bond between two like atoms of a non-metal or metalloid to those atoms.", "The values leave out spin–orbit coupling.", "The remaining notes are on the crystal's structure and ground state.", "The gap of a halide in r²SCAN+rVV10 is typically 25 to 35% too narrow, by our tests."], "values": {"mean_charges_e": {"Ba": 1.51, "I": -0.5}, "charges_of_unlike_sites_e": {"I1": -0.59, "I2": -0.74, "I3": -0.18}, "mean_basin_volumes_Å3": {"Ba": 29.2, "I": 50.3}}, "structure": {"cell": {"a": 6.553, "b": 7.24, "c": 9.242, "alpha": 111.32, "beta": 110.41, "gamma": 92.94}, "sites": [["Ba", "2i", 0.1102, 0.3779, 0.2365], ["I", "2i", 0.0516, 0.8912, 0.2215], ["I", "2i", 0.3398, 0.702, 0.6504], ["I", "2i", 0.3966, 0.6468, 0.086]], "relaxed_in": "r²SCAN+rVV10", "starting_structure": "a calculated one from the Alexandria database"}, "ground_state": {"method": "r²SCAN+rVV10", "program": "our DFT code", "energy_above_hull_meV_per_atom": 73, "magnetic_order": "none"}, "notes_on_the_results": {"notes": ["The basins leave out 4% of the cell, where the density is under 0.001 electrons per bohr³."]}, "run_times": {"this_property": ["Our DFT code, r²SCAN+rVV10 single point with Bader charges (8 atoms, 120 k-points): 21 s on 16 vCPUs (Intel Xeon)."]}}